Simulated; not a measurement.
{"formula": "Na2CeCuF8", "space_group": "P-1", "property": "relaxed structure and formation energy", "method": {"name": "r²SCAN", "program": "dft", "known_error": "On oxides and halides in our tests, it missed measured formation enthalpies by 0.07 eV per atom and volumes by 1% on average. Its competing phases and elements may have used any of our builds. Put on one zero, their energies agreed within 0.13 meV per atom in nine of ten, but about one magnetic run in fifty ended in another state."}, "notes": ["A learned potential took the relaxation's first steps, and DFT finished it. No distortion of lower symmetry was looked for, except any that an order of spins or orbitals brings, so the crystal may be unstable against one.", "The hull is built from a list of measured and predicted phases of these elements, in the same method. Most of those were relaxed by a learned potential and then loosely by DFT, which in a few left the potential's cell as it was.", "In our tests the cohesive energies of 22 transition metals missed by 0.4 eV per atom on average, and a compound carries its elements' errors in proportion.", "A label such as F1 counts that element's sites, in the structure's order.", "The formation energy is relative to bcc Na, fcc Ce, fcc Cu and F₂ molecules.", "Our list of phases has no other structure of this formula, so none was compared.", "r²SCAN can choose the wrong magnetic order, or give one to a crystal that really has none."], "caution": "Some of these results are doubtful; see the notes after them.", "values": {"formation_energy_eV_per_atom": -3.12, "energy_above_hull_meV_per_atom": 36, "cohesive_energy_eV_per_atom": 4.54, "band_gap_eV": 0.84, "gap_is_direct": false, "least_direct_gap_eV": 0.96, "density_g_per_cm3": 4.15, "volume_Å3_per_atom": 13.38, "magnetic_order": "ferromagnetic", "kind_of_order_is_decided_in_this_method": false, "net_moment_μB_per_formula_unit": 1.0, "dimensions_of_bonding": 3, "is_polar": false, "nearest_neighbours_Å": {"Cu–F": 1.87, "Ce–F": 2.15, "Na–F": 2.27}, "neighbours": {"Na": "8 F (7 at 2.27 to 2.61 and 1 at 3.02 Å)", "Ce": "8 F at 2.15 to 2.36 Å [CeF₈ cube]", "Cu": "4 F (2 at 1.87 and 2 at 1.92 Å) [CuF₄ square, angles 87 to 93°]", "F1": "1 Ce at 2.15 Å and 2 Na at 2.36 Å", "F2": "1 Cu at 1.92 Å, 1 Ce at 2.33 Å and 2 Na at 2.51 and 2.61 Å", "F3": "1 Cu at 1.87 Å and 2 Na at 2.27 and 2.28 Å", "F4": "2 Ce at 2.26 and 2.36 Å and 2 Na at 2.31 and 3.02 Å"}, "shortest_distances_of_other_pairs_Å": {"Na–Cu": 3.44, "Na–Na": 3.46, "Ce–Ce": 3.88, "Cu–Cu": 3.88, "Na–Ce": 3.89, "Ce–Cu": 3.94}, "lowest_mixture_of_other_formulas": [{"formula": "Na2CeF6", "space_group": "P321", "share_of_atoms": 0.75, "formation_energy_eV_per_atom": -3.597, "structure_is_from": "the Materials Project"}, {"formula": "CuF2", "space_group": "P2_1/c", "share_of_atoms": 0.25, "formation_energy_eV_per_atom": -1.833, "structure_is_from": "the Materials Project"}], "energy_above_that_mixture_meV_per_atom": 36}, "structure": {"cell": {"a": 3.88, "b": 5.261, "c": 7.889, "alpha": 86.22, "beta": 89.83, "gamma": 87.81}, "sites": [["Na", "2i", 0.491, 0.4623, 0.2841], ["Ce", "1a", 0, 0, 0], ["Cu", "1b", 0, 0, 0.5], ["F", "2i", 0.0187, 0.3307, 0.8262], ["F", "2i", 0.0256, 0.1462, 0.2714], ["F", "2i", 0.3646, 0.766, 0.4683], ["F", "2i", 0.4956, 0.7785, 0.9507]], "relaxed_in": "r²SCAN", "before_relaxation": {"source": "a calculated one from the Alexandria database", "space_group": "P-1", "cell": {"a": 3.947, "b": 5.392, "c": 7.962, "alpha": 85.61, "beta": 89.55, "gamma": 87.33}, "sites": [["Na", "2i", 0.4875, 0.4657, 0.2811], ["Ce", "1a", 0, 0, 0], ["Cu", "1b", 0, 0, 0.5], ["F", "2i", 0.0226, 0.3271, 0.8263], ["F", "2i", 0.0297, 0.1422, 0.2695], ["F", "2i", 0.3583, 0.7629, 0.4712], ["F", "2i", 0.4918, 0.7829, 0.9521]]}}, "notes_on_the_results": {"notes": ["Another state ties with parallel spins, which are shown by convention.", "The lowest orders that were compared lie within 1 meV per magnetic atom of each other, so in this method the crystal would order only below about 10 K, if at all, unless other pairs of spins couple more strongly.", "Through its 8 F, Na shares edges with 4 Na, 4 Ce and 1 Cu, and corners with 2 Cu. Through its 8 F, Ce shares edges with 8 Na and 2 Ce, and corners with 2 Cu. Through its 4 F, Cu shares edges with 2 Na, and corners with 4 Na and 2 Ce.", "The magnetic order is undecided, since the lowest states are too close to rank with confidence.", "The band gap runs from the top of the valence bands at the zone-boundary point k = (0, 0.5, 0.5) in the minority spin to the bottom of the conduction bands at the zone-boundary point k = (0.5, 0, 0) in the other. The least direct gap within one spin lies at the zone-boundary point k = (0, 0.5, 0). Here k is in the reciprocal axes of the conventional cell.", "Without a U, the gap in r²SCAN of a compound with moments on an open d shell can be several times too narrow."]}, "run_times": {"relaxation_and_ground_state": ["The learned potential PET-MAD, first guess at the structure, which DFT may not use (12 atoms): 10 s on 4 vCPUs (AMD EPYC).", "r²SCAN single point, 2 runs (12 atoms): 11 s (60 k-points, spin-polarised) and 18 s (120 k-points, light settings) on 4 vCPUs.", "r²SCAN single point, 17 runs (spin-polarised): from 4 s (12 atoms, 120 k-points, light settings) to 27 s (24 atoms, 120 k-points) on 16 vCPUs, summing to 3.5 min.", "r²SCAN relaxation (12 atoms, 120 k-points, spin-polarised, 6 steps): 23 s on 16 vCPUs (Intel Xeon).", "r²SCAN single point with band energies, 2 runs (12 atoms, 240 k-points, spin-polarised): 28 s (bands at 74 k-points) and 36 s (bands at 401 k-points) on 16 vCPUs (Intel Xeon).", "Together these used 82 vCPU-minutes."]}}